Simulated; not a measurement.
{"formula": "Ir2S3", "space_group": "Pbcn", "property": "a calculation that gave no result", "of": {"calculation": "a search for hops corrected by DFT", "settings": {"ion": "Ir", "by": "interstitial", "directions": 1}}, "method": {"name": "a search for hops corrected by DFT, for the crystal as relaxed in r²SCAN", "program": "UPET 0.3.1, and the DFT code"}, "structure": {"cell": {"a": 8.502, "b": 6.027, "c": 6.167}, "sites": [["Ir", "8d", 0.1078, 0.2493, 0.0297], ["S", "4c", 0, 0.5452, 0.25], ["S", "8d", 0.1502, 0.1093, 0.391]], "relaxed_in": "r²SCAN", "starting_structure": "a calculated one from the Materials Project"}, "ground_state": {"method": "r²SCAN", "program": "dft", "energy_above_hull_meV_per_atom": 0, "magnetic_order": "none"}, "notes_on_the_results": {"notes": ["No barrier is given for interstitial Ir, since DFT didn't settle the saddle in 10 steps from the learned potential's structure. The search ran in the learned potential PET-MAD, in a supercell of 80 atoms that repeats every 12.1 Å, with the crystal's lattice held. The interstitial is made by adding Ir³⁺, against a uniform background charge. A real interstitial may take a lower charge than that. As the potential relaxes it in this supercell, without DFT, the interstitial can rest in several forms. Form A is at (0.34, 0.15, 0.17), with 3 S at 2.18 to 2.31 Å and 4 Ir at 2.51 to 2.70 Å. Form B, which is 0.53 eV higher, is at (0.12, 0.13, 0.67), with 3 S at 2.17 to 2.31 Å and 4 Ir at 2.58 to 2.65 Å. Form C, which is 0.74 eV higher, is at (0.14, 0.38, 0.39), with 3 S at 2.15 to 2.27 Å and 4 Ir at 2.55 to 2.64 Å. Energies are counted from the interstitial's lowest form, and the potential's values, in the same supercell, are in brackets. Those values, all of the potential's other figures below and the lengths of the hops come from structures that the potential relaxed and DFT didn't. The interstitial's hops calculated in r²SCAN are one from form A to form B, of 2.53 Å in the ab plane, with its saddle at 0.80 eV (0.86); one from form A to form A, of 3.40 Å in the ab plane, at 0.94 eV (0.86); one from form A to form B, of 1.35 Å in the ab plane, at 2.56 eV (0.94). DFT's steps broke off before they had settled the saddle at 2.56 eV and the saddle at 0.80 eV, so each of those energies is only the last step's, and is no result. The potential's own energies, on structures that it relaxed and DFT didn't, give 0.86 eV in this supercell. Taken as they stand, DFT's give a path along b at 0.94 eV. That figure comes from a run that broke down, so it is no result. For such a defect a potential can be much farther from DFT than for a simple ion in a salt. In the supercell the potential has 0.86 eV for the saddle that limits its own easiest path, and on the same structures, with no atom moved, a second potential, PET-OMat, has 0.88 eV.", "The remaining notes are on the crystal's structure and ground state.", "At its size, the gap in r²SCAN is typically 20 to 40% too narrow, by our tests, and can be under half the real one."]}, "run_times": {"this_calculation": ["The learned potential PET-MAD, relaxations and nudged elastic bands for an interstitial's hops, then single points of the smaller cell in PET-OMat (81 atoms, at least 25 paths, minima and saddles relaxed again with 321 atoms): 2.8 h on 16 vCPUs (Intel Xeon).", "The learned potential PET-MAD, finite-difference Hessian to precondition DFT's steps, 4 runs (81 atoms): 61 to 73 s each on 4 vCPUs (AMD EPYC), summing to 4.6 min.", "r²SCAN single point, 33 runs (81 atoms, 1 k-point, spin-polarised, charged cell): 15 to 33 s each on 16 vCPUs (AMD EPYC), summing to 13 min.", "Together these used 49 vCPU-hours."]}}